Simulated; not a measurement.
{"molecule": "BMe2Cl", "what": "The cross section and rate for the ionisation of chlorodimethylborane by electrons, with its polarisability, in the gas", "formula": "C2H6BCl", "ligands": {"Me": "methyl"}, "about": "Each species is calculated as one molecule in vacuum, in its lowest form found. Molecules are chosen to fill series, and some have never been made.", "series": ["The ions of MMe2Cl, in the gas", "The ions of BClX2, in the gas", "The ions of BMe2X, in the gas", "The ions of BMeₙCl, in the gas", "The ions of BMe₃₋ₙClₙ, in the gas"], "method": {"structure": "The lowest form found of the neutral, a singlet, from starts that the learned potential OrbMol-v2 proposed. It was relaxed in ωB97X-D3(BJ), in PySCF.", "cross_section": "The binary-encounter-Bethe (BEB) model of Kim and Rudd (Phys. Rev. A 50, 3954), a formula with no fitted constant, on the binding and kinetic energies of Hartree–Fock orbitals from PySCF 2.15.1. Those are in def2-TZVP. The level with the largest share (96%) of the orbital that ωB97X-D3(BJ)'s ion lacks is moved to ωB97M-V's vertical ionisation energy, as is any that lies above that, and the others keep Hartree–Fock's energies, which are often too deep. The rates depend strongly on those levels, so they're rougher than the peak. It's the total over all the ions that a collision gives, but leaves out excitation followed by autoionisation. Orbitals of like energies are listed together. Atoms beyond Ne have that basis uncontracted, and SBKJC core potentials, after Huo and Kim (Chem. Phys. Lett. 319, 576). Ionisation from those cores is left out.", "on_G₀W₀'s_levels": "The same sum, on ωB97X-D3(BJ)'s orbitals in that basis, with their binding energies from PySCF's G₀W₀ (density-fitted, by analytic continuation), and with no level moved. Each estimates a band of the photoelectron spectrum, without spin–orbit coupling, though beyond about 20 eV a real band often breaks up into satellites. Levels that DFT puts deeper than 40 eV only keep DFT's energies, and are marked so. A level's make-up is Löwdin's, in the free atoms' orbitals.", "dipole_and_polarisability": "ωB97M-V without its VV10 term, in PySCF, with all electrons in x2c-TZVPPall and diffuse functions. The polarisability is the electronic part alone, from the dipole in small static fields."}, "checks_against_measurements": ["On 13 measured peak cross sections of main-group molecules (etchants, CO2 and halides of Si, Ga, Ge and Sn), BEB on Hartree–Fock's levels is off by a mean of 1.54 Å² (20.6%), and it misses the limits that were set beforehand (20% in values, 50% in their differences, and 85% of those with the right sign). Its mean signed error is -9.8%, and its largest is 3.71 Å². Its differences between related molecules are 38% off, and 10 of the 11 that are clearly not zero have the right sign. On those 13, BEB on G₀W₀'s levels is off by 22.7%, and misses the limits too. On 7 more (alcohols, oxides of nitrogen and C2H2), which are too few to judge, the two are off by 12.5% and 20.6%, or 16.1% and 19.5% with a rough value for SiMe4.", "The rates, and the cross sections away from the peak, aren't checked.", "On 240 measured photoelectron bands up to 20 eV, of 50 small closed-shell molecules with no metal (matched in order), G₀W₀ is off by a mean of 0.24 eV (1.6%) and at most 1.0 eV, which passes the limit of 3% that was set beforehand. On 58 measured first bands of closed shells, many with heavy atoms, G₀W₀ is off by a mean of 0.15 eV (1.3%) and at most 0.5 eV, which passes the limit of 3% that was set beforehand. Radicals' aren't checked.", "On 16 measured polarisabilities (of hydrides, halides, three metallocenes and OsO4), ωB97M-V is off by a mean of 0.31 Å³ (3.6%), which passes the limit of 6% that was set beforehand, as do its trends. It had no case like this one, so this counts as unchecked."], "vertical_ionisation_energy_eV": {"ωB97M-V": 10.72, "PBE0-D3(BJ)": 10.49, "r²SCAN-D4": 10.32, "B2GP-PLYP-D3(BJ)": 10.77, "CCSD(T)": 10.88}, "Hartree–Fock_orbitals_[binding_eV,kinetic_eV,electrons]": [[11.6, 28.8, 2, "moved to the ionisation energy"], [12.6, 23.0, 2], [13.4, 29.1, 4], [14.8, 26.0, 2], [15.5, 24.4, 4], [16.1, 24.7, 2], [17.5, 29.2, 2], [25.6, 34.1, 2], [26.4, 32.1, 2], [29.9, 16.1, 2], [208.1, 296.7, 2], [304.9, 435.8, 4]], "BEB_cross_section_Å²": {"12 eV": 0.153, "15 eV": 0.95, "20 eV": 3.46, "30 eV": 7.07, "50 eV": 10.1, "70 eV": 10.7, "100 eV": 10.3, "200 eV": 8.08, "500 eV": 4.68, "1000 eV": 2.82}, "its_peak": {"eV": 73, "Å²": 10.7}, "BEB_rate_coefficient_for_Maxwellian_electrons_m³_per_s": {"kT = 2 eV": {"value": 1.5e-16, "with_the_methods'_highest_and_lowest_ionisation_energies": [1.4e-16, 1.7e-16]}, "kT = 3 eV": {"value": 1.5e-15, "with_the_methods'_highest_and_lowest_ionisation_energies": [1.5e-15, 1.6e-15]}, "kT = 5 eV": {"value": 1.2e-14, "with_the_methods'_highest_and_lowest_ionisation_energies": [1.2e-14, 1.2e-14]}, "kT = 10 eV": {"value": 6.9e-14, "with_the_methods'_highest_and_lowest_ionisation_energies": [6.8e-14, 7e-14]}}, "on_G₀W₀'s_levels": {"G₀W₀_levels_[binding_eV,kinetic_eV,electrons,make-up]": [[11.0, 29.5, 2, "67% Cl 3p, 24% C 2p"], [12.1, 23.4, 2, "86% Cl 3p"], [12.7, 29.9, 2, "37% Cl 3p, 36% C 2p"], [12.8, 29.4, 2, "46% C 2p, 21% H 1s"], [14.1, 26.6, 2, "58% C 2p, 38% H 1s"], [14.6, 25.5, 2, "51% C 2p, 27% H 1s"], [14.9, 23.8, 2, "53% C 2p, 29% H 1s"], [15.2, 25.3, 2, "56% C 2p, 27% H 1s"], [16.3, 29.5, 2, "35% Cl 3p, 28% C 2p"], [22.6, 34.9, 2, "49% C 2s, 33% H 1s"], [23.3, 32.8, 2, "46% C 2s, 30% H 1s"], [25.4, 16.3, 2, "72% Cl 3s"], [187.6, 296.3, 2, "99% B 1s", "DFT's"], [279.0, 435.4, 4, "99% C 1s", "DFT's"]], "BEB_cross_section_Å²": {"12 eV": 0.111, "15 eV": 1.17, "20 eV": 4.03, "30 eV": 7.99, "50 eV": 11.1, "70 eV": 11.6, "100 eV": 11.2, "200 eV": 8.7, "500 eV": 5.01, "1000 eV": 3.01}, "its_peak": {"eV": 70, "Å²": 11.6}, "BEB_rate_coefficient_for_Maxwellian_electrons_m³_per_s": {"kT = 2 eV": 1.7e-16, "kT = 3 eV": 1.7e-15, "kT = 5 eV": 1.4e-14, "kT = 10 eV": 7.8e-14}, "agreement": "Its first level, at 10.99 eV, is 3% above ωB97M-V's vertical ionisation energy. Its peak is 9% above that on Hartree–Fock's levels, and its rate at kT = 3 eV is 17% above theirs."}, "in_ωB97M-V": {"dipole_moment_D": 1.59, "mean_polarisability_Å³": 8.11}, "atoms_in_ωB97X-D3(BJ)_Å": "B 0.000 0.000 0.000; C -0.278 -1.238 0.914; H -1.268 -1.625 0.637; H -0.318 -0.996 1.978; H 0.434 -2.050 0.743; C 0.711 -0.082 -1.390; H 0.416 0.710 -2.081; H 1.787 0.042 -1.205; H 0.588 -1.058 -1.866; Cl -0.519 1.595 0.577", "run_times": ["ωB97X-D3(BJ) relaxations of a neutral species, with its vibrations, and its single points in four functionals and with spin–orbit coupling, and its ions at that structure, its Hartree–Fock orbitals and its dipole in small fields, in PySCF (10 atoms): 376 s on 4 vCPUs (AMD EPYC).", "ωB97X-D3(BJ) single points of a neutral and its cation, with the neutral's Hartree–Fock orbitals and G0W0 levels, in PySCF (10 atoms): 36 s on 4 vCPUs (AMD EPYC)."]}